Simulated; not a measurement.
{"formula": "AgIn2SbTe2", "space_group": "Cmc2_1", "property": "piezoelectric response", "method": {"name": "r²SCAN+rVV10, from the Berry phases and stresses of strained cells, the Born charges and the vibrations at Γ, at 0 K, with the response to a field in r²SCAN", "program": "dft", "known_error": "In our tests of r²SCAN on three crystals like wurtzite, d₃₃ was 2 to 20% from the measured one, and a soft crystal's coefficients, or those whose electrons' and atoms' parts largely cancel, can be much further off."}, "notes": ["The coefficients are the independent ones of one domain, in Voigt's notation, with x along a and y in the plane of a and b. e is for a held strain, and d for a free crystal. Both change sign in the inverted crystal.", "The values leave out spin–orbit coupling.", "The remaining notes are on the crystal's structure and ground state.", "r²SCAN+rVV10 puts Cu's and Ag's filled d levels too high, so such a compound's gap is typically 0.6 to 1.1 eV too narrow, and can close."], "caution": "Some of these results are doubtful; see the notes after them.", "structure": {"cell": {"a": 13.727, "b": 7.895, "c": 7.571}, "sites": [["Ag", "4a", 0, 0.1789, 0], ["In", "8b", 0.154, 0.3202, 0.4859], ["Sb", "4a", 0, 0.1376, 0.3532], ["Te", "8b", 0.168, 0.3369, 0.8666]], "relaxed_in": "r²SCAN+rVV10", "starting_structure": "a calculated one from the Alexandria database"}, "values": {"largest_longitudinal_e_C_per_m2": 0.18, "largest_longitudinal_d_pC_per_N": 2.6, "largest_shear_d_pC_per_N": 8.0, "size_of_hydrostatic_d_pC_per_N": 3.4, "largest_longitudinal_g_mV_m_per_N": 17.5, "largest_thickness_coupling_k2_percent": 0.3, "largest_shear_thickness_coupling_k2_percent": 0.5, "largest_clamped_film_e31f_C_per_m2": 0.16, "largest_harvesting_figure_GPa": 0.18, "e_C_per_m2": {"e15": -0.04, "e24": 0.09, "e31": -0.12, "e32": -0.11, "e33": -0.18}, "d_pC_per_N": {"d15": -3.7, "d24": 8.0, "d31": -0.8, "d32": -0.4, "d33": -2.1}, "elastic_constants_GPa": {"C11": 60.8, "C12": 32.9, "C13": 25.6, "C22": 59.9, "C23": 25.8, "C33": 71.0, "C44": 11.2, "C55": 10.7, "C66": 13.2}}, "ground_state": {"method": "r²SCAN+rVV10", "program": "dft", "energy_above_hull_meV_per_atom": 85, "magnetic_order": "none"}, "notes_on_the_results": {"notes": ["The longitudinal e is largest in size along c, at −0.18 C/m². Of that, −0.89 comes from the electrons with the atoms held, and +0.71 from the atoms' shifts, to which the vibration at 140 cm⁻¹ (51% Te and 45% In, by kinetic energy) gives +0.64.", "A plate's most nearly longitudinal thickness vibration has a coupling k² of up to 0.3%, with the plate's normal along c. Along it, the static permittivity with the cell held is 18.7, and the stiffness against stretching is 71 GPa. A shear thickness vibration's k² is up to 0.5%, with the normal along b. Its motion is along (x, y, z) = (0.00, 0.00, 1.00), with an e of 0.09 C/m² in size and a stiffness at zero field of 11.2 GPa. The static permittivity along that normal is 16.0.", "In a film that its substrate holds in the plane, the transverse coefficient e₃₁,f, which is the charge on its faces for a stretch in the plane, is up to 0.16 C/m² in size, with the film's normal along (x, y, z) = (0.00, 0.88, 0.48). With that normal, e₃₁,f is −0.16 C/m² for a stretch along (x, y, z) = (0.00, −0.48, 0.88), against −0.06 for one across that. Of the −0.16, −0.75 comes from the electrons with the atoms held, and +0.59 from the atoms' shifts. The harvesting figure e₃₁,f²/ε is up to 0.18 GPa, with the normal along (x, y, z) = (0.00, 0.88, 0.47), where the film's relative permittivity is 16.6.", "In size, the largest longitudinal d is 2.6 pC/N, along (x, y, z) = (0.00, 0.86, 0.51). The largest voltage coefficient g of a plate with electrodes on its faces, which is d over the free crystal's permittivity, both along its normal, is 17.5 mV m/N, along (x, y, z) = (0.00, 0.87, 0.50). The largest shear coefficient of any cut is 8.0 pC/N in size, with the field along b, and the shear in a plane that contains the field. The hydrostatic coefficient, which is the polarisation that an equal pressure on all sides gives, is 3.4 pC/N in size. For a field along the polar axis, in whichever sense gives the larger result, the least of the three principal strain coefficients is 0.4 pC/N. That is no further from zero than its error of 0.8 pC/N, so its sign isn't settled.", "The electrons' and the atoms' parts largely cancel, so e and the figures that follow from it are rough.", "A run warned that its k-mesh is coarse for the Berry phase, since the states at two neighbouring points overlap by only 0.66. So e and the figures that follow from it may be off, by an amount that we haven't tested."]}, "run_times": {"this_property": ["r²SCAN+rVV10 finite-difference Γ-point phonons with their ground state (12 atoms, 96 k-points): 4.3 min on 16 vCPUs (Intel Xeon).", "r²SCAN DFPT permittivity and Born charges with their ground state (12 atoms, 96 k-points, further k-points of its own for the field's response): 6.6 min on 16 vCPUs (Intel Xeon).", "r²SCAN+rVV10 single point with Berry-phase polarisation, 7 runs (12 atoms, 6×6×6 k-mesh): 10 to 53 s each on 16 vCPUs, summing to 4.0 min.", "Together these used 4.0 vCPU-hours."]}}